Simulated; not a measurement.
{"formula": "CeZnAsO", "space_group": "P4/nmm", "property": "Bader charges", "method": {"name": "r²SCAN, with Bader's analysis of the density", "program": "our DFT code", "known_error": "In our tests on over 100 crystals, our DFT code's and VASP's mean charges of an element differed by 0.01 e in the median, and by about 0.3 e at most, in perchlorates, where our DFT code's match a calculation with all the electrons."}, "notes": ["A Bader charge is not an oxidation state: in a salt it's usually smaller, and in an alloy it also counts how the atoms share the space.", "Our own script averages the atoms' charges, and gives any maximum of the density on a bond between two like atoms of a non-metal or metalloid to those atoms.", "Electrons between the atoms, as in an electride, count as an atom's unless the density has a maximum there.", "The remaining notes are on the crystal's structure and ground state.", "r²SCAN leaves the 4f electron of trivalent Ce at the Fermi level, which can make an insulator a metal. A partly filled 4f shell has several states in r²SCAN, and a calculation can end in one that is up to 0.1 eV per atom above the lowest.", "r²SCAN can give a metal moments that are too large, or that the real one lacks, and can choose the wrong order."], "caution": "The crystal's structure or ground state is in some doubt; see the notes after the results.", "structure": {"origin_choice": 2, "cell": {"a": 4.052, "c": 9.028}, "sites": [["Ce", "2c", 0.25, 0.25, 0.3668], ["Zn", "2a", 0.75, 0.25, 0], ["As", "2c", 0.25, 0.25, 0.8281], ["O", "2b", 0.75, 0.25, 0.5]], "relaxed_in": "r²SCAN", "starting_structure": "a calculated one from the Open Quantum Materials Database"}, "values": {"mean_charges_e": {"Ce": 2.0, "Zn": 0.51, "As": -1.18, "O": -1.33}, "mean_basin_volumes_Å3": {"Ce": 19.1, "Zn": 14.1, "As": 27.9, "O": 13.0}}, "ground_state": {"method": "r²SCAN", "program": "our DFT code", "energy_above_hull_meV_per_atom": 0, "magnetic_order": "ferromagnetic", "kind_of_order_is_decided_in_this_method": false}, "notes_on_the_results": {"notes": ["The remaining notes are on the crystal's structure and ground state.", "The magnetic order is undecided, since the lowest states are too close to rank with confidence.", "A distortion to a lower symmetry shifts atoms by up to 0.02 Å, which is averaged out in the structure that is given.", "The ground state's bands, in r²SCAN, touch or overlap only slightly, and that functional can close a real gap."]}, "run_times": {"this_property": ["Our DFT code, r²SCAN single point with Bader charges (16 atoms, 300 k-points, spin-polarised): 9.1 min on 16 vCPUs (Intel Xeon)."]}}